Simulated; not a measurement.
{"step": "Al(CH3)3* → Al(CH3)2* + CH3*", "covered_by": "Al*, 24 in the cell, or 17.2 a nm²", "face": "Al₃Ta(110)", "about": "Part of a network of reactions for the thermal atomic layer deposition of Al3Ta on itself. The slab was cut from the crystal at rev-vdW-DF2's lattice (a = 3.846, c = 8.550 Å), and is 8.1 Å thick, with its lowest 57% of atoms held and Al outermost. In rev-vdW-DF2 it had the lowest surface energy of 23 endings of 9 low-index faces that aren't polar, each in its smallest cell, at chemical potentials midway between those of the film's equilibria with its two neighbouring solids. In rev-vdW-DF2's tests of this slab with Cl, CO and an adatom, a finer k-mesh than the energies' moved an energy of adsorption by up to 0.01 eV (0.7%), a wider cell (where the site was the same) by 0.01 eV (0.6%), and more held layers by 0.04 eV (2.3%), where the percentages are of those energies' mean size.", "method": "Plane-wave PAW DFT in our DFT code. rev-vdW-DF2 made the structures and vibrations, from starts that learned potentials proposed, and r²SCAN+rVV10, optB88-vdW and RPBE are single points on those structures. optB88-vdW is close kin to rev-vdW-DF2, so their agreement shows little. RPBE has no dispersion, so it binds large fragments too weakly, to the slab and to each other. A star marks what is adsorbed. Energies are electronic, with no zero-point energy unless they say so. PET-MAD ran with D3 dispersion. The slab is Al66Ta18, with its lowest 48 atoms held, in a cell of 1.40 nm² by 27.5 Å, with a dipole correction. Its k-mesh is 2×2 shifted for structures and 3×3 for energies, which are extrapolated from a Gaussian smearing of 0.2 eV. Each energy had a search for lower electronic states. rev-vdW-DF2's also tested for a magnet, and the other methods have spin only where it found one. In a bond or a structure the slab's atoms are marked (s) and the layer's (l), and z is from the slab's highest atom under the layer alone. Atoms count as bonded within 1.22 times the sum of their covalent radii plus 0.1 Å, and hollows of different stacking aren't told apart. Wavenumbers are with the slab held still, so by the reduced mass the stretch of a bond to one of its atoms is too low, by up to about half where that atom is much the lighter. The layer is held still too, so the stretch of a heavy atom's bond to one of its light atoms can be several times too low. The layer serves as the surface. Its atoms stay near their places in the lowest arrangement found in which all touch the slab, and none of the slab's moves by over about 1.8 Å. Each energy is taken against that layer alone. Whatever the equation names is added to the whole layer. Whether such a layer would form, or last at a process's temperature, isn't tested here. Each reactant and product is at its lowest found, in a cell of its own with the whole layer.", "the_layer_alone_in_rev-vdW-DF2": {"copies_by_their_bonds": {"Al to 1 Al": 12, "Al to 5 Al": 6, "Al to 4 Al and 1 Ta": 6}, "contacts_of_bonding_length_between_copies": {"Al–Al": 72}}, "search": "The learned potential PET-MAD began 18 scans and 40 guesses with the bonds half made, and refined the lowest. DFT tried 2 of its lowest paths, and a lower one may exist. Moves between sites are taken to be faster than the step.", "known_errors": ["Against 15 barriers of small molecules on Ru, Rh, Ir and NiAl, derived from measurements (three are those of functionals that match molecular beams, one of them RPBE), the mean absolute error was 0.41 eV (46% of the mean size) in rev-vdW-DF2, 0.50 (55%) in r²SCAN+rVV10, 0.35 (39%) in optB88-vdW and 0.16 (18%) in RPBE. On average rev-vdW-DF2 put the 7 from the gas 0.56 eV (77%) too low, the 5 splittings on the surface 0.29 eV (31%) too low and the 3 recombinations 0.28 eV (22%) too high. In rev-vdW-DF2, 29 differences between them of over 0.2 eV (0.87 on average) were 58% off, and 86% had the right sign. So rev-vdW-DF2 missed our pass mark (0.2 eV and 25%, with differences under 50% off and 85% right in sign). RPBE met it. Trends between faces are barely tested. No measured case had a halogen, a precursor or a large ligand, or was on Mo or a silicide.", "In all 26 whole reactions that were checked against tabulated enthalpies (of metal halides, carbonyls and RuO₄), all four methods put the way from the gaseous precursor to the film too far uphill, by a mean 1.6 to 1.9 eV a molecule (47% to 57% of the mean size). Their spread doesn't show this error, and how it's shared among the steps is unknown.", "That check is of clean faces. Among spectators only two values were checked, water's binding among O on Ru and CO's barrier to burning among O on Rh (with 0.44 of a layer, against the measured 0.5), and the mean absolute error was 0.18 eV (20% of the mean size) in rev-vdW-DF2, 0.33 (37%) in r²SCAN+rVV10, 0.18 (21%) in optB88-vdW and 0.27 (30%) in RPBE. These are too few for a pass.", "A lower arrangement may exist. A fragment that is no step's reactant has seldom had such a start.", "Of 161 random states and tops on covered faces, a search twice as long from another seed found one lower by over 0.1 eV for 29 (18%), by 1.12 eV at most, and only a higher one for 25. It found one for 1 of the 2 that had none.", "In 14 random cases with no spin in the narrower cells, VASP's r²SCAN+rVV10 gave the saddles' heights over their two ends within 0.008 eV of this program's on average (1.0% of their mean size), and 0.04 eV at worst."], "outcome": "The top is a saddle that was converged on DFT's forces, with a negative curvature along its mode. DFT relaxations from its two sides gave the structures before and after it. Those could stop at 0.05 eV/Å, so either may be a shelf and no true minimum.", "top_above_the_reactants_eV": {"covered": {"rev-vdW-DF2": 0.21, "r²SCAN+rVV10": 0.31, "optB88-vdW": 0.16, "RPBE": 0.25, "range": "0.15 eV, 65% of their mean size (0.15 eV without RPBE)"}, "clean": {"rev-vdW-DF2": 0.31, "r²SCAN+rVV10": 0.38, "optB88-vdW": 0.29, "RPBE": 0.27}}, "top_above_the_free_molecule_eV": {"covered": {"rev-vdW-DF2": -0.5, "r²SCAN+rVV10": -0.41, "optB88-vdW": -0.63, "RPBE": 0.28, "range": "0.91 eV, 200% of their mean size (0.22 eV without RPBE)", "signs": "differ, but only by RPBE's"}, "clean": {"rev-vdW-DF2": -0.87, "r²SCAN+rVV10": -1.01, "optB88-vdW": -0.83, "RPBE": 0.01}}, "top_above_the_products_eV": {"covered": {"rev-vdW-DF2": 0.28, "r²SCAN+rVV10": 0.31, "optB88-vdW": 0.21, "RPBE": 0.3, "range": "0.10 eV, 36% of their mean size (0.10 eV without RPBE)"}, "clean": {"rev-vdW-DF2": 0.13, "r²SCAN+rVV10": 0.04, "optB88-vdW": 0.17, "RPBE": 0.26}}, "reaction_energy_eV": {"covered": {"rev-vdW-DF2": -0.07, "r²SCAN+rVV10": 0.0, "optB88-vdW": -0.05, "RPBE": -0.05, "range": "0.07 eV, of values near zero (0.07 eV without RPBE)", "signs": "too near zero to tell"}, "clean": {"rev-vdW-DF2": 0.18, "r²SCAN+rVV10": 0.34, "optB88-vdW": 0.12, "RPBE": 0.01}}, "rise_of_the_top_from_the_clean_face_eV": {"rev-vdW-DF2": 0.37, "r²SCAN+rVV10": 0.6, "optB88-vdW": 0.2, "RPBE": 0.27, "range": "0.40 eV, 111% of their mean size (0.40 eV without RPBE)", "signs": "agree"}, "rates": {"about": "By transition-state theory, at kT/h over the highest in free energy of the top and the two sides, with no tunnelling, diffusion or count of equivalent paths. Where two fragments meet, a constant is per site, and is to be multiplied by both coverages. The adsorbate's atoms vibrate harmonically on a rigid slab, with imaginary modes and those under 50 cm⁻¹ raised to that, which understates the entropy of what is loosely bound. They leave out the layer's own vibrations and the entropy of its arrangements.", "°C": [200, 300, 400], "forward": {"rev-vdW-DF2_zero_point_change_to_the_top_eV": 0.0, "rev-vdW-DF2_prefactor_over_the_top_at_300_°C_per_s": "2.3e+12", "log10_rate_constant_per_s": {"rev-vdW-DF2": [10.1, 10.5, 10.8], "r²SCAN+rVV10": [9.1, 9.7, 10.1], "optB88-vdW": [10.7, 11.0, 11.2], "RPBE": [9.7, 10.2, 10.5], "range": [1.6, 1.3, 1.1], "range_without_RPBE": [1.6, 1.3, 1.1]}}, "backward": {"rev-vdW-DF2_zero_point_change_to_the_top_eV": -0.01, "rev-vdW-DF2_prefactor_over_the_top_at_300_°C_per_s": "1.2e+13", "log10_rate_constant_per_s": {"rev-vdW-DF2": [10.2, 10.7, 11.1], "r²SCAN+rVV10": [9.9, 10.5, 10.9], "optB88-vdW": [11.0, 11.4, 11.6], "RPBE": [9.9, 10.5, 10.9], "range": [1.1, 0.9, 0.7], "range_without_RPBE": [1.1, 0.9, 0.7]}}, "from_the_gas": {"about": "Of an ideal gas that is trapped at every collision, and then either leaves or takes this step, on 15 sites a nm².", "collisions_per_site_and_s_at_10_Pa": [9500.0, 8600.0, 8000.0], "log10_chance_per_collision": {"rev-vdW-DF2": [-0.1, -0.5, -0.9], "r²SCAN+rVV10": [-0.6, -1.1, -1.5], "optB88-vdW": [0.0, -0.1, -0.2], "RPBE": [-7.9, -7.2, -6.6], "range": [7.9, 7.1, 6.4], "range_without_RPBE": [0.6, 1.0, 1.3]}}}, "in_rev-vdW-DF2": {"apart": {"Al(CH3)3*": "Al to 2 Al", "Al(CH3)2*": "Al to 5 Al", "CH3*": "C to 1 Al"}, "along_the_path": {"before": {"eV_against_the_top_on_the_structures_mesh": -0.18, "parting_Al1–C2_Å": 2.17, "bonded": "Al to 2 Al; C to 1 Al"}, "top": {"eV_against_the_top_on_the_structures_mesh": 0.0, "parting_Al1–C2_Å": 3.03, "bonded": "Al to 1 Al; C to 1 Al"}, "after": {"eV_against_the_top_on_the_structures_mesh": -0.12, "parting_Al1–C2_Å": 4.1, "bonded": "Al to 2 Al; C to 1 Al"}}, "at_the_top": {"bonds_to_the_slab_Å": {"Al1–Al(l)": [2.57], "C2–Al(l)": [2.01]}, "own_bonds_Å": {"Al1–C6": 1.97, "Al1–C10": 1.97}, "bader_charge_e": -0.29, "bader_charges_e": {"Al1": 1.92, "C2": -0.74, "C6": -0.72, "C10": -0.73}, "work_function_eV": {"the_layer_alone": 4.35, "with_it": 4.25}, "wavenumbers_cm-1": "46i 33 58 77 85 98 104 109 125 132 163 225 448 547 562 574 596 621 642 670 705 1158 1166 1170 1386 1388 1390 1395 1397 1404 2906 2921 2922 2968 2992 2992 2994 3000 3003", "structure_Å": "Al1 0.00 0.00 5.16; C2 2.83 -1.07 5.23; H3 2.94 -0.21 5.92; H4 2.03 -1.73 5.60; H5 3.76 -1.66 5.31; C6 0.46 1.67 6.09; H7 -0.45 2.26 6.28; H8 0.93 1.46 7.07; H9 1.15 2.30 5.51; C10 -0.73 -1.59 6.05; H11 -0.59 -2.51 5.46; H12 -0.26 -1.75 7.03; H13 -1.81 -1.47 6.22; Al(l) -0.01 0.08 2.59; Al(l) 2.69 -0.48 3.32"}}, "notes": ["Al(CH3)3* is bound differently on the clean face (Al to 2 Al and 1 Ta; C to 1 Al (×2)), so the two faces' values are of unlike states.", "Al(CH3)3* is taken as it lands from the gas, with no full bond from its Al to the slab. A form with one may be much lower, and may be the one in which it lands on another face.", "On the clean face, the saddle's mode hardly changes the reacting Al–C distance, so it's mainly another motion, such as a turn, a slide or an approach to the slab."], "doubts": ["Some of these results are doubtful; see the notes after them."], "notes_on_the_results": {"doubts": ["In rev-vdW-DF2 2 of 5 starts of Al(CH3)3* on the clean face didn't stay as they were. The lowest of those became Al(CH3)2* + CH3*, 0.03 eV above the given state, which may be short-lived.", "CH3* moves an atom of the slab or the layer by 0.88 Å, so it doesn't simply lie on the face as that was cut.", "The top moves an atom of the slab or the layer by 0.82 Å, so it doesn't simply lie on the face as that was cut."]}, "run_times": ["a search for a fragment's layers with the learned potential PET-MAD (114 atoms): 2,377 s on 16 vCPUs (AMD EPYC).", "anneals by molecular dynamics, and relaxations with a learned potential, and not DFT (108 atoms): 143 s on one shared H100.", "relaxations with a learned potential, and not DFT (108 atoms): 1 s on one shared H100.", "rev-vdW-DF2 relaxation of a slab in our DFT code, 2 runs (108 atoms): 69 to 74 s each on 16 vCPUs (AMD EPYC).", "rev-vdW-DF2 single point on a slab in our DFT code, with a search for lower electronic states, 4 runs (108 to 121 atoms): 64 to 701 s each on 16 vCPUs (AMD EPYC, Intel Xeon).", "a search for a fragment's poses with the learned potential PET-MAD (121 atoms): 947 s on 16 vCPUs (AMD EPYC).", "a search for a step's saddles with the learned potential PET-MAD (121 atoms): 996 s on 16 vCPUs (Intel Xeon).", "rev-vdW-DF2 search for a saddle and its ends in our DFT code, with the learned potential PET-MAD choosing the steps (121 atoms): 1,262 s on 16 vCPUs (Intel Xeon).", "r²SCAN+rVV10 single point on a slab in our DFT code, with a search for lower electronic states, 2 runs (108 to 121 atoms): 146 to 285 s each on 16 vCPUs (AMD EPYC, Intel Xeon).", "optB88-vdW single point on a slab in our DFT code, with a search for lower electronic states, 2 runs (108 to 121 atoms): 74 to 79 s each on 16 vCPUs (Intel Xeon).", "RPBE single point on a slab in our DFT code, with a search for lower electronic states, 2 runs (108 to 121 atoms): 95 to 149 s each on 16 vCPUs (Intel Xeon).", "rev-vdW-DF2 force constants of an adsorbate by finite differences in our DFT code, 3 runs (121 atoms): 474 to 838 s each on 16 vCPUs (AMD EPYC, Intel Xeon)."]}